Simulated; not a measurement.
{"formula": "Sr2ScPt4Sn3", "space_group": "P-4m2", "property": "orbital make-up of the electronic states", "method": {"name": "r²SCAN, with Löwdin's projections of the states", "program": "our DFT code", "known_error": "In our tests on 61 crystals, our DFT code and VASP agreed within 0.05 eV on a centre and 1 point on a share nine times in ten, but another choice of orbitals often changes a share by 10 to 60% of itself, and typically moves a centre by 0.1 eV, or by 0.3 for an early metal's d and 0.7 for a metal's p."}, "notes": ["Our DFT code projects the states on free atoms' orbitals, made orthogonal by Löwdin's method, and our own script averages over energy, so counts and shares are approximate.", "A shell's centre is the mean energy of the middle 80% of its filled states, over all its element's atoms, and its marks are the means around their 10% and 90% points. Its count includes its share of the bonds, so a formally empty shell has one too.", "Energies are from the Fermi level, and states are counted down to −12 eV, or −17 for Sc 3d, Sn 5s and Sn 5p. A shell may have gaps between its marks, so its centre is a mean and needn't be a level. Weight in a distant band can pull a mark far out, and the centre too.", "Densities of states are of both spins, and are converged to about 5%, except beside narrow peaks and in dips. Those at the Fermi level are averaged over about 0.1 eV, so beside a steep edge they take in its tail.", "The rest of the states lies in shells that aren't named, such as most elements' outer s, or in no orbital, as between the atoms. Most metals' empty p shells aren't projected on, so their neighbours' counts and shares take in part of that weight.", "The empty d shell of Sr is projected on for the shares, and not for the counts.", "The d shells of Sr and Sc are wide enough to take in part of the neighbours' states, so their weight in the filled states and at the Fermi level can be too high.", "These states are calculated without spin–orbit coupling, which would split Pt 5d and Sn 5p."], "structure": {"cell": {"a": 4.577, "c": 11.021}, "sites": [["Sr", "2g", 0, 0.5, 0.262], ["Sc", "1a", 0, 0, 0], ["Pt", "1c", 0.5, 0.5, 0.5], ["Pt", "1d", 0, 0, 0.5], ["Pt", "2g", 0, 0.5, 0.8651], ["Sn", "1b", 0.5, 0.5, 0], ["Sn", "2g", 0, 0.5, 0.6253]], "relaxed_in": "r²SCAN", "starting_structure": "a calculated one from the Alexandria database"}, "values": {"filled_shells": {"Sc 3d": {"electrons_per_atom": 1.7, "centre_eV": -2.43, "lower_mark_eV": -4.9, "upper_mark_eV": -0.2}, "Pt 5d": {"electrons_per_atom": 9.2, "centre_eV": -3.41, "lower_mark_eV": -4.7, "upper_mark_eV": -2.0}, "Sn 5s": {"electrons_per_atom": 1.5, "centre_eV": -7.87, "lower_mark_eV": -9.3, "upper_mark_eV": -2.2}, "Sn 5p": {"electrons_per_atom": 3.1, "centre_eV": -3.21, "lower_mark_eV": -5.4, "upper_mark_eV": -0.4}}, "states_at_the_fermi_level_per_eV_per_atom": 0.5, "mean_states_per_eV_per_atom_in_ranges_from_the_fermi_level": {"−1.5 to 0 eV": 0.5, "−0.3 to 0 eV": 0.6, "0 to 0.3 eV": 0.46, "0 to 1.5 eV": 0.48}, "shares_at_the_fermi_level_percent": {"Sn 5p": 32, "Pt 5d": 21, "Sr 4d": 17, "Sc 3d": 14, "Sn 5s": 2, "the rest": 13}, "states_at_the_fermi_level_per_eV_per_atom_of_its_element": {"Sr 4d": 0.43, "Sc 3d": 0.71, "Pt 5d": 0.27, "Sn 5s": 0.038, "Sn 5p": 0.53}}, "ground_state": {"method": "r²SCAN", "program": "our DFT code", "energy_above_hull_meV_per_atom": 46, "magnetic_order": "none"}, "notes_on_the_results": {"notes": ["Within 1.5 eV of the Fermi level the density of states, per eV and atom and averaged over about 0.1 eV, is highest (0.72) at +0.65 eV. It stays above half of that from −1.18 to +1.03 eV. Within 1.5 eV of the Fermi level it is lowest (0.28) at +1.20 eV."]}, "run_times": {"this_property": ["Our DFT code, r²SCAN single point with density of states, 2 runs (10 atoms, 256 k-points, 1,176-point k-mesh for the density of states): 38 to 43 s each on 16 vCPUs (AMD EPYC).", "Of these, the runs added for the analysis of the shells (methods run: r²SCAN) used 11 vCPU-minutes.", "Of these, the runs added for the analysis of the Fermi level (methods run: r²SCAN) used 10 vCPU-minutes.", "A calculation may also rest on runs that weren't added for it."]}}